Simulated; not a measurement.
{"formula": "KNaPuF6", "space_group": "P-31c", "property": "relaxed structure and formation energy", "method": {"name": "r²SCAN+U (U = 1 eV on Pu)", "program": "dft", "known_error": "On 18 oxides and halides of Np and Pu in our tests, each left out of the fit of its elements' energies, it missed measured formation enthalpies by 0.04 eV per atom on average, but, partly against estimated enthalpies, it put some halides 0.05 to 0.27 too low."}, "notes": ["A learned potential took the relaxation's first steps, and DFT finished it. No distortion of lower symmetry was looked for, except any that an order of spins or orbitals brings, so the crystal may be unstable against one.", "The values with spin–orbit coupling rest on a further run, with no atom moved and the spins started along c. All the others leave it out.", "The hull is built from a list of measured and predicted phases of these elements, in the same method. Most of those were relaxed by a learned potential and then loosely by DFT, which in a few left the potential's cell as it was.", "The energies of the metals with a U, and of O₂, F₂ and Cl₂, each have a shift that is fitted to measured formation enthalpies.", "The density takes Pu's mass number as 244.", "The formation energy is relative to bcc K, bcc Na, Pu's fitted energy and F₂'s fitted energy.", "The moments on plutonium are the spins alone, without the orbital moment, which opposes the spin and is usually as large or larger. The real moments on plutonium, and their order, may be quite different, or they may vanish.", "Plutonium has no stable isotope, so this crystal is radioactive.", "The formation energy isn't corrected for spin–orbit coupling.", "In our tests on NpO₂ and PuO₂, the gap in r²SCAN+U was 0.9 to 1.4 eV too narrow (against the measured gaps in McCleskey et al., J. Appl. Phys. 113, 013515, 2013).", "With spin–orbit coupling a gap in r²SCAN+U is usually too narrow, so it needn't be nearer the real one than the gap without.", "r²SCAN+U can choose the wrong magnetic order, or give one to a crystal that really has none."], "caution": "Some of these results are doubtful; see the notes after them.", "values": {"formation_energy_eV_per_atom": -3.488, "energy_above_hull_meV_per_atom": 99, "band_gap_eV": 2.26, "gap_is_direct": false, "least_direct_gap_eV": 2.27, "density_g_per_cm3": 4.18, "volume_Å3_per_atom": 18.56, "magnetic_order": "ferromagnetic", "kind_of_order_is_decided_in_this_method": false, "net_moment_μB_per_formula_unit": 4.0, "band_gap_with_spin_orbit_eV": 2.06, "dimensions_of_bonding": 3, "is_polar": false, "nearest_neighbours_Å": {"Pu–F": 2.16, "Na–F": 2.3, "K–F": 2.67}, "neighbours": {"K": "6 F at 2.67 Å [KF₆ octahedron]", "Na": "6 F at 2.30 Å [NaF₆ octahedron, angles 75 to 98°]", "Pu": "6 F at 2.16 Å [PuF₆ octahedron, angles 81 to 95°]", "F": "1 Pu at 2.16 Å, 1 Na at 2.30 Å and 1 K at 2.67 Å"}, "shortest_distances_of_other_pairs_Å": {"Na–Pu": 3.48}, "lowest_mixture_of_other_formulas": [{"formula": "Na2PuF6", "space_group": "P-3", "share_of_atoms": 0.5, "formation_energy_eV_per_atom": -3.555, "structure_is_by_analogy": true}, {"formula": "K2PuF6", "space_group": "Immm", "share_of_atoms": 0.5, "formation_energy_eV_per_atom": -3.601, "structure_is_by_analogy": true}], "energy_above_that_mixture_meV_per_atom": 89}, "structure": {"cell": {"a": 6.025, "c": 10.626}, "sites": [["K", "2b", 0, 0, 0], ["Na", "2c", "1/3", "2/3", 0.25], ["Pu", "2d", "2/3", "1/3", 0.25], ["F", "12i", 0.0173, 0.3727, 0.6429]], "relaxed_in": "r²SCAN+U (U = 1 eV on Pu)", "before_relaxation": {"source": "a calculated one from the Alexandria database", "space_group": "P-31c", "cell": {"a": 6.084, "c": 10.803}, "sites": [["K", "2b", 0, 0, 0], ["Na", "2c", "1/3", "2/3", 0.25], ["Pu", "2d", "2/3", "1/3", 0.25], ["F", "12i", 0.0243, 0.3766, 0.6427]]}}, "notes_on_the_results": {"notes": ["The lowest orders that were compared lie within 1 meV per magnetic atom of each other, so in this method the crystal would order only below about 10 K, if at all, unless other pairs of spins couple more strongly.", "Through its 6 F, Na shares edges with 3 Pu. Through its 6 F, Pu shares edges with 3 Na. That count leaves out K.", "The crystal lies 99 meV per atom above another structure of this formula, one built by analogy with a form of KNaThF₆, in space group P-3. That structure has a formation energy of −3.588 eV per atom and 14.2 Å³ per atom, and is listed with 18 atoms in its primitive cell. On its own mesh of k-points, that structure's gap is 2.7 eV in r²SCAN+U (a full calculation may find another magnetic order, and a gap that differs by about 1 eV).", "The magnetic order is undecided, since the lowest states are too close to rank with confidence.", "An order of the f orbitals strains the crystal by up to 1.5% and shifts atoms by up to 0.05 Å, which is averaged out in the structure that is given.", "Occupations of the f shells' natural orbitals, out of 1 for each spin, with U = 1 eV on Pu: Pu, majority 0.99 × 4, 0.14, 0.12, 0.08 and minority 0.11, 0.10, 0.09, 0.04 × 3, 0.00. These 5f orbitals are found without spin–orbit coupling, which would mix them, so the real states are combinations of them.", "The electrons with a U may settle in several states, and this is the lowest that a search found in this cell. The orbitals with a U have less symmetry than the starting structure, and the atoms were free to follow. An order of f orbitals can distort a crystal far more here than it really does.", "The band gap is indirect, from Γ to a point near k = (0.19, 0.19, 0.15). Both edges of the gap belong to the majority spin. The least direct gap within one spin lies at Γ. Here k is in the reciprocal axes of the conventional cell."]}, "run_times": {"relaxation_and_ground_state": ["The learned potential PET-OMat, first guess at the structure, which DFT may not use (18 atoms): 7 s on 4 vCPUs (Intel Xeon).", "r²SCAN+U single point, 9 runs (18 atoms, spin-polarised): from 23 s (32 k-points, light settings) to 1.9 min (48 k-points) on 4 vCPUs, summing to 8.3 min.", "r²SCAN+U single point, 8 runs (36 atoms, 16 k-points, spin-polarised, light settings): 20 to 48 s each on 16 vCPUs (Intel Xeon), summing to 4.1 min.", "r²SCAN+U search for the lowest filling of the orbitals, 3 runs (18 atoms, 12 k-points, spin-polarised, light settings): 33 s to 3.6 min each on 4 vCPUs (Intel Xeon), summing to 6.4 min.", "r²SCAN+U relaxation, 5 runs (18 atoms, spin-polarised): from 87 s (120 k-points, 2 steps) to 3.6 min (32 k-points, 6 steps) on 16 vCPUs (Intel Xeon), summing to 11 min.", "r²SCAN+U single point with band energies, 3 runs (18 atoms, spin-polarised): from 19 s (16 k-points, bands at 19 k-points) to 55 s (120 k-points, bands at 15 k-points) on 16 vCPUs (Intel Xeon), summing to 2.1 min.", "r²SCAN+U+SOC single point with band energies, 2 runs (18 atoms, 16 k-points): 1.9 min (bands at 19 k-points) and 9.3 min (with a search for the band edges over many further k-points) on 16 vCPUs (Intel Xeon).", "Together these used 8.7 vCPU-hours."]}}